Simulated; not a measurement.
{"formula": "Mn3Co", "space_group": "Cmcm", "property": "magnetic moments under pressure", "method": {"name": "r²SCAN, from cells of slightly less and more volume with the shape and atoms relaxed, at 0 K", "program": "dft", "known_error": "In our tests of r²SCAN on three strongly magnetic metals, the net moment's fall with pressure was within 12% of the measured one in two of them, but three times too small in YFe₂, and in 29 crystals whose d ln m/d ln V was 1 or more, another meta-GGA found no magnetic order in half, and typically differed by a factor of two in the rest."}, "notes": ["r²SCAN can give V, Cr or Mn moments that are too large, or that the real metal lacks, and may then make it far too soft. In one test, on ten metals in which a third or more of the atoms were of those elements and had at least 1 μB, three bulk moduli were 24 to 43% below the measured ones, and the rest within 18%.", "The remaining notes are on the crystal's structure and ground state.", "r²SCAN puts the magnetic metals Cr, Fe and Co too low in energy beside many of their compounds, so one that has been made can seem unstable, most of all where that element is among its competing phases.", "A non-collinear magnetic order, of which none was calculated, may be lower.", "r²SCAN can give a metal moments that are too large, or that the real one lacks, and can choose the wrong order.", "r²SCAN's large moments on Mn made several metals' volumes over 5% too large in our tests."], "caution": "Some of these results are doubtful; see the notes after them.", "values": {"log_moment_slope_with_log_volume": 0.7, "hydrostatic_bulk_modulus_GPa": 112}, "structure": {"cell": {"a": 5.593, "b": 8.612, "c": 4.277}, "sites": [["Mn", "4c", 0, 0.147, 0.25], ["Mn", "8g", 0.2479, 0.3882, 0.25], ["Co", "4c", 0, 0.6324, 0.25]], "relaxed_in": "r²SCAN", "starting_structure": "a calculated one from the Materials Project"}, "ground_state": {"method": "r²SCAN", "program": "dft", "energy_above_hull_meV_per_atom": 64, "magnetic_order": "ferrimagnetic"}, "notes_on_the_results": {"notes": ["With 2% less and more volume (steps of 0.02 in ln V), and the shape and atoms relaxed, in the same magnetic order, the pressure changes by +2.38 and −2.12 GPa, which is a bulk modulus of 112 GPa. Each 1% of volume changes a by 0.33%, b by 0.33% and c by 0.34%.", "The integral of the spin density's size, which is 3.15 μB per atom, changes by −1.40% when squeezed and by +1.39% when stretched, so d ln m/d ln V is 0.70. The net moment changes by −0.016 and +0.025 μB per formula unit.", "Its elastic constants didn't settle whether the structure is mechanically stable, and these results are for it with its symmetry kept.", "The remaining notes are on the crystal's structure and ground state.", "The crystal's relaxation began in space group P6_3/mmc with 8 atoms in the primitive cell, and didn't keep that symmetry."]}, "run_times": {"this_property": ["r²SCAN relaxation in a fixed cell, 8 runs (8 atoms, 864 k-points, spin-polarised): from 14 s (1 step) to 30 s (4 steps) on 16 vCPUs (AMD EPYC), summing to 2.9 min."]}}